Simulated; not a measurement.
{"material": "amorphous SiO₂/largely crystalline HfO₂ with an oxide layer of 50% Sn and 50% Te", "family": "dipole layers between amorphous silica and largely crystalline hafnia", "design": {"dopant": "Sn", "codopant": "Te", "share": 50}, "added_cations_1e14_per_cm2": {"Sn": 3.63, "Te": 3.63}, "method": "Learned potentials made this structure. NEP89 quenched the two films, and PET-MAD relaxed them, and then, with every mass set to 25 u, melted the middle of the stack at 5000 K, held it at 3200 K for 4.5 ps, cooled it to 1400 K in 9 ps and then to 100 K, and relaxed it. r²SCAN at 500 eV (PAW, Γ point, dipole correction) then relaxed it for up to 12 steps, towards 0.12 eV/Å. Atoms tagged 0 stayed where the potentials put them, and those tagged 2 moved as one body. The undoped stacks' and crystalline oxides' values were calculated beforehand in the DFT code, with the same PAW files. A threshold shift is the vacuum step of a blank, which is the same stack with a layer of HfO₂, less this stack's.", "check_against_measurements": "This method missed its check: for six elements, differences between mean shifts were 0.32 V off, where 0.25 was allowed and predicting no change gives 0.44. That supports a large change's direction, and not its size. The other quantities are unchecked. No measured shift was compared for Sn. No measured shift was compared for Te.", "limits": "There is no silicon channel, gate metal or fixed charge, and the layer was put at the interface by hand. The potentials have no explicit long-range electrostatics. PET-MAD's energies favour large dipoles more than r²SCAN's do, so it probably exaggerates differences between layers. The slab's free faces can set its gap. The melt's height is fixed by an assumed volume for each oxide, which the added thickness mostly repeats.", "note": "This is one small glass. Its step scatters from glass to glass by 0.6 to 1.2 V, depending on the layer, so only the mean of many is a prediction. A state's shares are as the DFT code divides it among the atoms, and another division would give other shares.", "zero_of_the_shifts": "The blank only adds HfO₂ to HfO₂, which should shift nothing, yet its vacuum step lies 0.26 ± 0.05 V from that of the stack with no layer, for an unknown cause. So the zero of these shifts is unsure by about that much, and those from the blank were mostly more negative than the measured ones.", "threshold_shift_of_all_cells_V": {"mean": -0.39, "standard_error": 0.078, "cells": 126, "mean_from_the_stack_with_no_layer": -0.134}, "r2SCAN": {"vacuum_step_hafnia_less_silica_eV": 0.695, "slab_gap_eV": 2.056, "highest_filled_state_shares": {"Si": 0.0, "O": 0.95, "Hf": 0.05, "Te": 0.0, "Sn": 0.0}, "lowest_empty_state_shares": {"Si": 0.03, "O": 0.47, "Hf": 0.02, "Te": 0.49, "Sn": 0.0}, "threshold_shift_V": -2.221, "largest_force_left_eV_per_angstrom": 0.096, "dopants": {"Sn": {"effective_coordination_number": 5.46, "oxygen_bond_angstrom": 2.043, "share_of_its_oxygens_on_Si": 0.25, "share_of_its_oxygens_on_Hf": 0.65}, "Te": {"effective_coordination_number": 3.05, "oxygen_bond_angstrom": 1.905, "share_of_its_oxygens_on_Si": 0.31, "share_of_its_oxygens_on_Hf": 0.62}}, "Si_O_Si_bridges": 42, "oxygens_on_one_Si": 12, "O_O_bonds": 0}, "structure_from_the_learned_potentials": {"cell_angstrom": [10.5, 10.5, 30.0], "elements": "Si Si O O Si O Si O Si Si O O O O O O Si O O Si O O Si O O O O O Si O O O O Si O O Si Si O O Si O Si Si O O Si Si O O O O O O Si O O O O O O O Si O O Si O Si Si O O Si O O O Hf Hf O Hf Hf O Hf Hf O O O O O O Hf O O O O O O O O O Hf Hf O O O Hf Hf O O O Hf O O O O Hf O Hf O O Hf Hf O Hf Hf Hf Hf O O O O O Hf O Hf O O O O O Hf O O O Hf Te Te Sn O O O Sn O O Sn Te O Sn O Te O O O O O O O O O", "tags": "101011110001111000100001101100000001100111100011101010011100011000010001112212221112122122111221222121121112122221211122121121211122221121211122111111111111111111111111", "positions_angstrom": [[0.602, 4.057, 11.991], [3.743, 7.962, 6.365], [7.59, 5.767, 12.361], [6.683, 7.696, 8.26], [9.042, 6.416, 12.07], [1.184, 7.781, 9.743], [7.587, 0.938, 13.549], [2.709, 5.628, 9.414], [7.82, 4.75, 7.418], [2.595, 2.684, 7.694], [5.491, 1.182, 6.531], [3.669, 10.385, 12.884], [4.119, 7.034, 15.379], [6.082, 0.944, 12.946], [6.084, 9.626, 10.515], [7.615, 5.301, 8.936], [2.109, 6.927, 8.674], [10.08, 1.79, 8.531], [6.037, 6.937, 10.601], [6.416, 6.373, 9.144], [4.412, 10.348, 8.493], [3.906, 3.559, 8.013], [4.159, 0.345, 6.957], [8.606, 0.58, 12.32], [5.364, 8.071, 12.82], [9.396, 4.462, 7.254], [4.072, 2.641, 12.836], [4.446, 1.095, 10.797], [6.806, 7.455, 6.648], [1.114, 6.364, 7.542], [6.284, 1.548, 9.028], [2.072, 2.208, 9.13], [2.573, 7.153, 5.513], [4.028, 4.717, 9.134], [5.128, 5.672, 8.481], [0.25, 3.516, 10.505], [10.036, 8.088, 9.811], [6.64, 1.864, 7.462], [7.368, 5.939, 6.392], [10.314, 5.413, 12.176], [0.59, 9.996, 14.915], [0.063, 3.07, 13.209], [10.056, 0.056, 11.893], [9.496, 8.738, 6.72], [3.752, 9.564, 6.065], [1.523, 3.654, 7.021], [4.601, 1.194, 12.4], [0.577, 2.12, 9.764], [4.357, 4.075, 10.585], [0.493, 5.216, 5.325], [8.817, 5.038, 14.632], [6.892, 3.44, 7.185], [0.095, 0.842, 15.715], [9.544, 8.254, 8.281], [1.056, 6.641, 5.95], [9.145, 6.962, 10.523], [9.935, 9.355, 10.808], [0.486, 1.07, 11.0], [3.296, 7.754, 7.929], [2.926, 1.389, 6.804], [8.011, 1.134, 7.065], [0.444, 10.222, 13.229], [3.818, 4.108, 12.129], [10.473, 7.84, 5.768], [5.292, 7.533, 6.032], [9.605, 1.288, 7.037], [10.063, 10.273, 6.655], [5.373, 0.368, 9.691], [0.107, 3.94, 6.317], [7.954, 8.522, 6.178], [10.096, 2.412, 5.928], [5.398, 8.29, 11.203], [1.031, 2.236, 21.023], [2.452, 8.004, 13.002], [1.958, 4.042, 22.858], [8.678, 0.541, 24.24], [2.373, 3.274, 17.799], [4.677, 7.547, 22.665], [3.431, 0.543, 24.25], [6.092, 2.293, 23.139], [5.07, 1.121, 17.576], [1.786, 5.998, 19.272], [9.703, 0.916, 17.549], [9.929, 4.045, 22.654], [9.664, 1.944, 19.343], [9.928, 0.544, 22.658], [4.727, 2.297, 24.616], [8.217, 7.665, 19.738], [4.677, 0.547, 22.662], [0.845, 5.793, 23.14], [7.034, 0.487, 19.662], [4.233, 3.609, 16.787], [8.399, 4.074, 20.153], [9.926, 7.545, 22.655], [1.958, 7.545, 22.86], [5.461, 8.904, 20.705], [9.976, 2.296, 24.614], [7.536, 9.294, 24.664], [7.535, 5.789, 24.669], [6.329, 7.355, 19.666], [6.092, 9.293, 23.142], [7.957, 2.097, 17.378], [1.716, 1.512, 18.226], [2.285, 2.294, 24.675], [3.814, 8.82, 14.543], [1.378, 0.508, 19.993], [0.586, 7.251, 18.499], [2.286, 9.294, 24.674], [1.426, 9.255, 21.062], [3.43, 7.544, 24.251], [7.207, 0.543, 22.848], [4.677, 4.051, 22.664], [1.957, 0.544, 22.861], [1.495, 3.662, 15.925], [0.845, 2.293, 23.143], [3.332, 7.126, 19.924], [5.129, 4.241, 20.214], [0.061, 10.019, 18.785], [9.977, 9.29, 24.614], [8.681, 7.54, 24.241], [10.306, 3.796, 20.45], [7.534, 2.291, 24.663], [5.335, 10.32, 19.099], [9.446, 8.287, 18.373], [0.844, 9.293, 23.143], [7.04, 9.092, 16.122], [7.208, 4.044, 22.849], [9.424, 7.559, 13.131], [7.903, 2.516, 13.949], [3.382, 10.309, 19.871], [7.204, 7.541, 22.856], [3.43, 4.043, 24.25], [9.976, 5.791, 24.611], [8.68, 4.041, 24.239], [0.8, 5.566, 20.937], [10.162, 8.813, 15.463], [4.727, 5.794, 24.626], [7.205, 7.603, 14.732], [2.284, 5.794, 24.671], [3.361, 8.582, 21.123], [0.375, 6.2, 15.866], [6.012, 2.605, 20.932], [4.729, 9.296, 24.62], [6.09, 5.791, 23.147], [2.434, 9.254, 11.668], [9.452, 3.304, 14.781], [9.22, 7.08, 15.058], [3.296, 4.145, 19.454], [2.193, 4.283, 12.184], [3.836, 8.429, 10.676], [4.816, 5.648, 16.693], [5.482, 5.889, 18.506], [6.116, 5.089, 15.336], [6.145, 6.227, 13.654], [1.953, 5.424, 15.371], [6.145, 3.383, 18.515], [7.637, 2.345, 19.588], [2.158, 9.677, 15.197], [6.005, 2.537, 16.766], [5.952, 5.868, 21.01], [8.398, 7.401, 16.893], [5.956, 8.717, 18.048], [4.54, 5.27, 12.941], [7.733, 0.007, 14.824], [5.24, 9.66, 15.51], [0.802, 4.236, 18.667], [8.43, 9.921, 17.42], [2.732, 5.648, 17.172]]}, "structure_after_r2SCAN": {"cell_angstrom": [10.5, 10.5, 30.0], "elements": "Si Si O O Si O Si O Si Si O O O O O O Si O O Si O O Si O O O O O Si O O O O Si O O Si Si O O Si O Si Si O O Si Si O O O O O O Si O O O O O O O Si O O Si O Si Si O O Si O O O Hf Hf O Hf Hf O Hf Hf O O O O O O Hf O O O O O O O O O Hf Hf O O O Hf Hf O O O Hf O O O O Hf O Hf O O Hf Hf O Hf Hf Hf Hf O O O O O Hf O Hf O O O O O Hf O O O Hf Te Te Sn O O O Sn O O Sn Te O Sn O Te O O O O O O O O O", "tags": "101011110001111000100001101100000001100111100011101010011100011000010001112212221112122122111221222121121112122221211122121121211122221121211122111111111111111111111111", "positions_angstrom": [[0.662, 4.155, 11.914], [3.743, 7.962, 6.365], [7.625, 5.889, 12.408], [6.683, 7.696, 8.26], [9.076, 6.498, 12.07], [1.188, 7.778, 9.732], [7.663, 1.131, 13.446], [2.708, 5.623, 9.401], [7.82, 4.75, 7.418], [2.595, 2.684, 7.694], [5.491, 1.182, 6.531], [3.746, 10.461, 12.851], [4.533, 7.117, 15.138], [6.153, 1.127, 12.837], [6.134, 9.664, 10.47], [7.615, 5.301, 8.936], [2.109, 6.927, 8.674], [10.08, 1.79, 8.531], [6.042, 6.956, 10.59], [6.416, 6.373, 9.144], [4.412, 10.348, 8.493], [3.906, 3.559, 8.013], [4.159, 0.345, 6.957], [8.658, 0.646, 12.243], [5.444, 8.197, 12.773], [9.396, 4.462, 7.254], [4.052, 2.706, 12.802], [4.44, 1.133, 10.761], [6.806, 7.455, 6.648], [1.114, 6.364, 7.542], [6.284, 1.548, 9.028], [2.072, 2.208, 9.13], [2.573, 7.153, 5.513], [4.028, 4.717, 9.134], [5.128, 5.672, 8.481], [0.284, 3.59, 10.436], [10.052, 8.117, 9.808], [6.64, 1.864, 7.462], [7.368, 5.939, 6.392], [10.354, 5.496, 12.082], [0.728, 10.115, 14.858], [0.177, 3.156, 13.126], [10.111, 0.106, 11.859], [9.496, 8.738, 6.72], [3.752, 9.564, 6.065], [1.523, 3.654, 7.021], [4.64, 1.289, 12.356], [0.58, 2.163, 9.753], [4.415, 4.11, 10.576], [0.493, 5.216, 5.325], [9.076, 5.16, 14.594], [6.892, 3.44, 7.185], [0.298, 1.009, 15.589], [9.544, 8.254, 8.281], [1.056, 6.641, 5.95], [9.112, 7.037, 10.513], [10.0, 9.418, 10.757], [0.528, 1.136, 10.988], [3.296, 7.754, 7.929], [2.926, 1.389, 6.804], [8.011, 1.134, 7.065], [0.547, 10.275, 13.162], [3.868, 4.192, 12.117], [10.473, 7.84, 5.768], [5.292, 7.533, 6.032], [9.605, 1.288, 7.037], [10.063, 10.273, 6.655], [5.372, 0.382, 9.683], [0.107, 3.94, 6.317], [7.954, 8.522, 6.178], [10.096, 2.412, 5.928], [5.444, 8.337, 11.162], [1.274, 2.575, 20.78], [2.565, 8.04, 12.986], [2.23, 4.36, 22.623], [8.949, 0.859, 24.005], [2.544, 3.51, 17.63], [4.948, 7.864, 22.43], [3.703, 0.861, 24.015], [6.364, 2.61, 22.904], [5.245, 1.345, 17.39], [2.024, 6.301, 19.051], [9.901, 1.169, 17.43], [10.2, 4.363, 22.419], [9.852, 2.295, 19.145], [10.199, 0.862, 22.423], [4.999, 2.614, 24.381], [8.484, 8.001, 19.63], [4.948, 0.864, 22.427], [1.116, 6.111, 22.905], [7.276, 0.845, 19.425], [4.368, 3.799, 16.554], [8.624, 4.454, 19.866], [10.197, 7.862, 22.42], [2.229, 7.863, 22.625], [5.731, 9.198, 20.515], [10.247, 2.613, 24.379], [7.807, 9.612, 24.429], [7.806, 6.107, 24.434], [6.61, 7.654, 19.495], [6.363, 9.611, 22.907], [8.151, 2.365, 17.119], [1.883, 1.758, 18.039], [2.556, 2.611, 24.44], [3.997, 8.964, 14.486], [1.624, 0.797, 19.855], [0.858, 7.569, 18.256], [2.557, 9.612, 24.439], [1.679, 9.525, 20.842], [3.701, 7.861, 24.017], [7.478, 0.861, 22.613], [4.949, 4.368, 22.429], [2.228, 0.861, 22.627], [1.622, 3.9, 15.76], [1.116, 2.61, 22.908], [3.578, 7.417, 19.719], [5.333, 4.561, 20.048], [0.253, 10.313, 18.678], [10.248, 9.607, 24.379], [8.952, 7.857, 24.006], [10.517, 4.132, 20.25], [7.805, 2.608, 24.428], [5.575, 10.629, 18.965], [9.691, 8.569, 18.231], [1.115, 9.61, 22.908], [7.221, 9.293, 16.046], [7.479, 4.361, 22.614], [9.547, 7.654, 13.078], [8.041, 2.708, 13.767], [3.628, 10.629, 19.716], [7.475, 7.859, 22.621], [3.701, 4.361, 24.016], [10.247, 6.108, 24.376], [8.952, 4.358, 24.004], [1.058, 5.886, 20.709], [10.231, 8.995, 15.406], [4.998, 6.112, 24.391], [7.342, 7.772, 14.673], [2.555, 6.112, 24.436], [3.613, 8.86, 20.928], [0.619, 6.495, 15.682], [6.263, 2.935, 20.688], [5.0, 9.613, 24.385], [6.361, 6.108, 22.912], [2.495, 9.293, 11.687], [9.58, 3.401, 14.698], [9.342, 7.216, 15.018], [3.531, 4.438, 19.209], [2.249, 4.415, 12.1], [3.881, 8.498, 10.654], [5.025, 5.77, 16.605], [5.715, 6.171, 18.364], [6.39, 5.177, 15.32], [6.177, 6.381, 13.705], [2.122, 5.62, 15.18], [6.313, 3.669, 18.234], [7.847, 2.718, 19.331], [2.284, 9.729, 15.131], [6.177, 2.738, 16.545], [6.205, 6.167, 20.806], [8.548, 7.587, 16.843], [6.17, 9.008, 17.901], [4.626, 5.318, 12.937], [7.81, 0.253, 14.749], [5.383, 9.837, 15.411], [1.028, 4.544, 18.461], [8.642, 10.158, 17.278], [2.944, 5.927, 16.94]]}, "run_times": ["melt and quench of 2 cells with the learned potential PET-MAD, 64 runs (168 atoms): 2,907 to 5,144 s each on 4 vCPUs (AMD EPYC).", "r²SCAN relaxation, 128 runs (168 atoms): 144 to 926 s each on 16 vCPUs (AMD EPYC, Intel Xeon).", "HSE06 single point, 4 runs (168 atoms): 432 to 620 s each on 16 vCPUs (AMD EPYC)."]}